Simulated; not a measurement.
{"formula": "Sc2Zr5O13", "space_group": "R3", "property": "infrared spectrum", "method": {"name": "r²SCAN, from the harmonic vibrations at Γ and the Born charges", "program": "dft", "known_error": "In our tests of r²SCAN on 200 measured infrared and Raman lines of 41 crystals, half of the frequencies were within 1.6% and nine in ten within 7%, soft ones worst, but no intensity was compared with a measurement."}, "notes": ["By symmetry, the optical modes are 39A + 39E, seen in both Raman and infrared spectra.", "Only a few kinds of bond are examined in naming a mode's motion, so it may also stretch others.", "The lines are at their harmonic, transverse frequencies. Stability away from Γ wasn't calculated. Intensities are areas, averaged over directions and for a mole of the formula as it's written. A relative one has the largest as 100. Brackets give the direction of the field that is absorbed. Only the main shares of the kinetic energy are given.", "The remaining notes are on the crystal's structure and ground state.", "The gap in r²SCAN is typically 20 to 30% too narrow, by our tests."], "structure": {"cell": {"a": 9.57, "c": 17.37}, "sites": [["Sc", "3a", 0, 0, 0], ["Sc", "9b", 0.0394, 0.2648, 0.6652], ["Zr", "3a", 0, 0, 0.4978], ["Zr", "9b", 0.0356, 0.2266, 0.1703], ["Zr", "9b", 0.1041, 0.705, 0.9905], ["Zr", "9b", 0.1473, 0.7061, 0.4848], ["O", "3a", 0, 0, 0.1358], ["O", "3a", 0, 0, 0.8488], ["O", "9b", 0.0168, 0.8189, 0.4358], ["O", "9b", 0.0245, 0.1953, 0.2945], ["O", "9b", 0.0386, 0.2509, 0.791], ["O", "9b", 0.0728, 0.2387, 0.045], ["O", "9b", 0.1173, 0.7013, 0.8643], ["O", "9b", 0.1468, 0.4659, 0.2189], ["O", "9b", 0.1572, 0.6925, 0.3604], ["O", "9b", 0.1671, 0.7324, 0.6123]], "relaxed_in": "r²SCAN", "starting_structure": "a calculated one from the Materials Project"}, "values": {"infrared_active_lines": 78, "strongest_line_cm-1": 314, "its_intensity_km_per_mol": 5055, "total_intensity_km_per_mol": 24357, "highest_polar_longitudinal_frequency_cm-1": 755, "lines": [{"frequency_cm-1": 75, "symmetry": "A (∥ c)", "relative_intensity": 6, "raman_active": true, "kinetic_energy": "Sc 49%, O 27%, Zr 24%"}, {"frequency_cm-1": 92, "symmetry": "E (⊥ c)", "relative_intensity": 7, "raman_active": true, "kinetic_energy": "Zr 61%, O 34%"}, {"frequency_cm-1": 95, "symmetry": "A (∥ c)", "relative_intensity": 0, "raman_active": true, "kinetic_energy": "Zr 57%, O 27%, Sc 16%"}, {"frequency_cm-1": 120, "symmetry": "E (⊥ c)", "relative_intensity": 0, "raman_active": true, "kinetic_energy": "Zr 80%, O 16%"}, {"frequency_cm-1": 121, "symmetry": "A (∥ c)", "relative_intensity": 0, "raman_active": true, "kinetic_energy": "Zr 55%, O 30%, Sc 15%"}, {"frequency_cm-1": 141, "symmetry": "E (⊥ c)", "relative_intensity": 0, "raman_active": true, "kinetic_energy": "Zr 82%"}, {"frequency_cm-1": 141, "symmetry": "A (∥ c)", "relative_intensity": 0, "raman_active": true, "kinetic_energy": "Zr 60%, O 35%"}, {"frequency_cm-1": 145, "symmetry": "A (∥ c)", "relative_intensity": 0, "raman_active": true, "kinetic_energy": "Zr 69%, Sc 19%"}, {"frequency_cm-1": 155, "symmetry": "E (⊥ c)", "relative_intensity": 0, "raman_active": true, "kinetic_energy": "Zr 77%"}, {"frequency_cm-1": 157, "symmetry": "A (∥ c)", "relative_intensity": 0, "raman_active": true, "kinetic_energy": "Zr 82%"}, {"frequency_cm-1": 162, "symmetry": "E (⊥ c)", "relative_intensity": 0, "raman_active": true, "kinetic_energy": "Zr 70%, Sc 18%"}, {"frequency_cm-1": 177, "symmetry": "E (⊥ c)", "relative_intensity": 3, "raman_active": true, "kinetic_energy": "Zr 72%"}, {"frequency_cm-1": 187, "symmetry": "E (⊥ c)", "relative_intensity": 1, "raman_active": true, "kinetic_energy": "Zr 41%, Sc 39%, O 19%"}, {"frequency_cm-1": 190, "symmetry": "A (∥ c)", "relative_intensity": 7, "raman_active": true, "kinetic_energy": "Sc 38%, Zr 36%, O 26%"}, {"frequency_cm-1": 195, "symmetry": "E (⊥ c)", "relative_intensity": 1, "raman_active": true, "kinetic_energy": "O 55%, Zr 31%"}, {"frequency_cm-1": 199, "symmetry": "A (∥ c)", "relative_intensity": 0, "raman_active": true, "kinetic_energy": "Zr 45%, O 43%"}, {"frequency_cm-1": 211, "symmetry": "E (⊥ c)", "relative_intensity": 17, "raman_active": true, "kinetic_energy": "O 55%, Zr 35%"}, {"frequency_cm-1": 216, "symmetry": "A (∥ c)", "relative_intensity": 3, "raman_active": true, "kinetic_energy": "O 45%, Zr 40%, Sc 16%"}, {"frequency_cm-1": 228, "symmetry": "A (∥ c)", "relative_intensity": 0, "raman_active": true, "kinetic_energy": "Zr 53%, O 36%"}, {"frequency_cm-1": 231, "symmetry": "E (⊥ c)", "relative_intensity": 6, "raman_active": true, "kinetic_energy": "Zr 43%, Sc 37%, O 20%"}, {"frequency_cm-1": 239, "symmetry": "A (∥ c)", "relative_intensity": 0, "raman_active": true, "kinetic_energy": "Zr 55%, O 36%"}, {"frequency_cm-1": 241, "symmetry": "E (⊥ c)", "relative_intensity": 15, "raman_active": true, "kinetic_energy": "Zr 40%, O 37%, Sc 23%"}, {"frequency_cm-1": 247, "symmetry": "A (∥ c)", "relative_intensity": 0, "raman_active": true, "kinetic_energy": "O 47%, Sc 32%, Zr 20%", "motion": "stretches Sc–O"}, {"frequency_cm-1": 265, "symmetry": "A (∥ c)", "relative_intensity": 39, "raman_active": true, "kinetic_energy": "O 48%, Zr 41%"}, {"frequency_cm-1": 267, "symmetry": "E (⊥ c)", "relative_intensity": 20, "raman_active": true, "kinetic_energy": "O 67%, Zr 19%", "motion": "stretches Sc–O and Zr–O"}, {"frequency_cm-1": 284, "symmetry": "E (⊥ c)", "relative_intensity": 16, "raman_active": true, "kinetic_energy": "O 38%, Sc 33%, Zr 29%"}, {"frequency_cm-1": 284, "symmetry": "A (∥ c)", "relative_intensity": 0, "raman_active": true, "kinetic_energy": "O 51%, Zr 25%, Sc 24%"}, {"frequency_cm-1": 293, "symmetry": "E (⊥ c)", "relative_intensity": 0, "raman_active": true, "kinetic_energy": "O 51%, Zr 44%"}, {"frequency_cm-1": 299, "symmetry": "A (∥ c)", "relative_intensity": 4, "raman_active": true, "kinetic_energy": "Zr 58%, O 34%"}, {"frequency_cm-1": 305, "symmetry": "E (⊥ c)", "relative_intensity": 2, "raman_active": true, "kinetic_energy": "O 64%, Zr 23%"}, {"frequency_cm-1": 307, "symmetry": "A (∥ c)", "relative_intensity": 7, "raman_active": true, "kinetic_energy": "Zr 56%, O 39%"}, {"frequency_cm-1": 314, "symmetry": "E (⊥ c)", "relative_intensity": 100, "raman_active": true, "kinetic_energy": "O 55%, Zr 26%, Sc 19%", "motion": "stretches Zr–O"}, {"frequency_cm-1": 319, "symmetry": "A (∥ c)", "relative_intensity": 4, "raman_active": true, "kinetic_energy": "O 53%, Zr 30%, Sc 17%"}, {"frequency_cm-1": 320, "symmetry": "E (⊥ c)", "relative_intensity": 11, "raman_active": true, "kinetic_energy": "O 64%, Zr 23%"}, {"frequency_cm-1": 324, "symmetry": "E (⊥ c)", "relative_intensity": 2, "raman_active": true, "kinetic_energy": "O 69%, Zr 19%"}, {"frequency_cm-1": 326, "symmetry": "A (∥ c)", "relative_intensity": 3, "raman_active": true, "kinetic_energy": "O 58%, Zr 27%"}, {"frequency_cm-1": 338, "symmetry": "E (⊥ c)", "relative_intensity": 13, "raman_active": true, "kinetic_energy": "O 51%, Sc 26%, Zr 23%"}, {"frequency_cm-1": 343, "symmetry": "A (∥ c)", "relative_intensity": 11, "raman_active": true, "kinetic_energy": "O 91%"}, {"frequency_cm-1": 347, "symmetry": "E (⊥ c)", "relative_intensity": 2, "raman_active": true, "kinetic_energy": "O 70%, Zr 17%", "motion": "stretches Zr–O"}, {"frequency_cm-1": 349, "symmetry": "A (∥ c)", "relative_intensity": 47, "raman_active": true, "kinetic_energy": "O 42%, Sc 37%, Zr 21%", "motion": "stretches Sc–O"}, {"frequency_cm-1": 366, "symmetry": "E (⊥ c)", "relative_intensity": 18, "raman_active": true, "kinetic_energy": "O 80%"}, {"frequency_cm-1": 370, "symmetry": "A (∥ c)", "relative_intensity": 0, "raman_active": true, "kinetic_energy": "O 92%"}, {"frequency_cm-1": 375, "symmetry": "E (⊥ c)", "relative_intensity": 14, "raman_active": true, "kinetic_energy": "O 75%"}, {"frequency_cm-1": 386, "symmetry": "A (∥ c)", "relative_intensity": 0, "raman_active": true, "kinetic_energy": "O 81%, Zr 18%"}, {"frequency_cm-1": 392, "symmetry": "E (⊥ c)", "relative_intensity": 5, "raman_active": true, "kinetic_energy": "O 82%"}, {"frequency_cm-1": 398, "symmetry": "E (⊥ c)", "relative_intensity": 25, "raman_active": true, "kinetic_energy": "O 86%", "motion": "stretches Zr–O"}, {"frequency_cm-1": 399, "symmetry": "A (∥ c)", "relative_intensity": 1, "raman_active": true, "kinetic_energy": "O 95%"}, {"frequency_cm-1": 411, "symmetry": "E (⊥ c)", "relative_intensity": 2, "raman_active": true, "kinetic_energy": "O 94%"}, {"frequency_cm-1": 413, "symmetry": "A (∥ c)", "relative_intensity": 10, "raman_active": true, "kinetic_energy": "O 92%", "motion": "stretches Zr–O"}, {"frequency_cm-1": 419, "symmetry": "A (∥ c)", "relative_intensity": 7, "raman_active": true, "kinetic_energy": "O 87%", "motion": "stretches Zr–O"}, {"frequency_cm-1": 432, "symmetry": "E (⊥ c)", "relative_intensity": 1, "raman_active": true, "kinetic_energy": "O 95%", "motion": "stretches Zr–O"}, {"frequency_cm-1": 433, "symmetry": "A (∥ c)", "relative_intensity": 3, "raman_active": true, "kinetic_energy": "O 93%"}, {"frequency_cm-1": 454, "symmetry": "A (∥ c)", "relative_intensity": 0, "raman_active": true, "kinetic_energy": "O 94%"}, {"frequency_cm-1": 463, "symmetry": "A (∥ c)", "relative_intensity": 0, "raman_active": true, "kinetic_energy": "O 91%", "motion": "stretches Zr–O"}, {"frequency_cm-1": 468, "symmetry": "E (⊥ c)", "relative_intensity": 7, "raman_active": true, "kinetic_energy": "O 94%", "motion": "stretches Zr–O"}, {"frequency_cm-1": 474, "symmetry": "E (⊥ c)", "relative_intensity": 3, "raman_active": true, "kinetic_energy": "O 96%", "motion": "stretches Zr–O"}, {"frequency_cm-1": 484, "symmetry": "A (∥ c)", "relative_intensity": 2, "raman_active": true, "kinetic_energy": "O 97%", "motion": "stretches Zr–O"}, {"frequency_cm-1": 494, "symmetry": "E (⊥ c)", "relative_intensity": 0, "raman_active": true, "kinetic_energy": "O 98%", "motion": "stretches Zr–O"}, {"frequency_cm-1": 506, "symmetry": "A (∥ c)", "relative_intensity": 0, "raman_active": true, "kinetic_energy": "O 98%", "motion": "stretches Zr–O"}, {"frequency_cm-1": 513, "symmetry": "E (⊥ c)", "relative_intensity": 3, "raman_active": true, "kinetic_energy": "O 96%", "motion": "stretches Zr–O"}, {"frequency_cm-1": 519, "symmetry": "E (⊥ c)", "relative_intensity": 1, "raman_active": true, "kinetic_energy": "O 97%", "motion": "stretches Zr–O"}, {"frequency_cm-1": 520, "symmetry": "A (∥ c)", "relative_intensity": 0, "raman_active": true, "kinetic_energy": "O 98%", "motion": "stretches Zr–O"}, {"frequency_cm-1": 531, "symmetry": "A (∥ c)", "relative_intensity": 0, "raman_active": true, "kinetic_energy": "O 95%", "motion": "stretches Zr–O"}, {"frequency_cm-1": 538, "symmetry": "E (⊥ c)", "relative_intensity": 11, "raman_active": true, "kinetic_energy": "O 97%", "motion": "stretches Zr–O"}, {"frequency_cm-1": 545, "symmetry": "A (∥ c)", "relative_intensity": 0, "raman_active": true, "kinetic_energy": "O 93%", "motion": "stretches Zr–O"}, {"frequency_cm-1": 557, "symmetry": "E (⊥ c)", "relative_intensity": 5, "raman_active": true, "kinetic_energy": "O 95%", "motion": "stretches Zr–O"}, {"frequency_cm-1": 575, "symmetry": "E (⊥ c)", "relative_intensity": 4, "raman_active": true, "kinetic_energy": "O 99%", "motion": "stretches Zr–O"}, {"frequency_cm-1": 576, "symmetry": "A (∥ c)", "relative_intensity": 0, "raman_active": true, "kinetic_energy": "O 98%", "motion": "stretches Zr–O"}, {"frequency_cm-1": 596, "symmetry": "A (∥ c)", "relative_intensity": 0, "raman_active": true, "kinetic_energy": "O 94%", "motion": "stretches Sc–O"}, {"frequency_cm-1": 610, "symmetry": "A (∥ c)", "relative_intensity": 0, "raman_active": true, "kinetic_energy": "O 98%", "motion": "stretches Zr–O"}, {"frequency_cm-1": 619, "symmetry": "E (⊥ c)", "relative_intensity": 0, "raman_active": true, "kinetic_energy": "O 95%", "motion": "stretches Zr–O and Sc–O"}, {"frequency_cm-1": 626, "symmetry": "E (⊥ c)", "relative_intensity": 2, "raman_active": true, "kinetic_energy": "O 97%", "motion": "stretches Zr–O"}, {"frequency_cm-1": 639, "symmetry": "A (∥ c)", "relative_intensity": 2, "raman_active": true, "kinetic_energy": "O 94%", "motion": "stretches Zr–O"}, {"frequency_cm-1": 674, "symmetry": "E (⊥ c)", "relative_intensity": 1, "raman_active": true, "kinetic_energy": "O 96%", "motion": "stretches Zr–O"}, {"frequency_cm-1": 709, "symmetry": "E (⊥ c)", "relative_intensity": 0, "raman_active": true, "kinetic_energy": "O 96%", "motion": "stretches Zr–O"}, {"frequency_cm-1": 718, "symmetry": "A (∥ c)", "relative_intensity": 0, "raman_active": true, "kinetic_energy": "O 95%", "motion": "stretches Zr–O"}, {"frequency_cm-1": 734, "symmetry": "E (⊥ c)", "relative_intensity": 0, "raman_active": true, "kinetic_energy": "O 95%", "motion": "stretches Zr–O"}, {"frequency_cm-1": 753, "symmetry": "A (∥ c)", "relative_intensity": 0, "raman_active": true, "kinetic_energy": "O 97%", "motion": "stretches Zr–O"}]}, "ground_state": {"method": "r²SCAN", "program": "dft", "energy_above_hull_meV_per_atom": 38, "magnetic_order": "none"}, "notes_on_the_results": {"notes": ["The Born charges, as means over directions and each element's atoms, are 3.89 for Sc, 5.37 for Zr and −2.67 for O. A line's dipole needn't follow from the mean Born charges, since their principal values run from 4.66 to 6.68 for Zr and from −3.87 to −1.55 for O."]}, "run_times": {"this_property": ["r²SCAN DFPT Γ-point phonons, permittivity and Born charges with their ground state (40 atoms, 3×3×3 k-mesh, further k-points of its own for the field's response): 7 s on one H100 GPU."]}}